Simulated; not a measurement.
{"formula": "AlSb", "space_group": "P4_2/mnm", "property": "Seebeck coefficient against doping and temperature", "of": {"carriers": "electrons"}, "method": {"name": "Boltzmann equation at a constant relaxation time, on HSE06's bands with spin–orbit coupling, as our own script fitted them to its levels and r²SCAN's", "program": "The DFT code and BoltzTraP2 26.3.1", "known_error": "In our tests on 16 doped crystals with gaps under 1 eV in r²SCAN, it missed 66 measured coefficients by 20 μV/K in the median, and nine in ten by under 70."}, "notes": ["BoltzTraP2 interpolated the bands from 157 k-points that symmetry leaves distinct, and misses further points near the edges by about 1 meV.", "Each mass is that of one parabolic band with as many electrons and the same conductivity or Seebeck coefficient.", "The values without an axis are for grains of all orientations side by side.", "While one sign of carrier conducts, the coefficient depends on how the relaxation time changes with energy, and not on its length. The second set of values has scattering in proportion to the density of states, which in doped crystals missed measurements by more, nearly always falling short, and sometimes had the wrong sign.", "Doping only moves the Fermi level in the static crystal's bands, which is crude at 10²¹ per cm³. Phonon drag and polarons are left out, and whether the crystal can be so doped or so heated isn't calculated.", "The remaining notes are on the crystal's structure and ground state.", "Without spin–orbit coupling, a narrow gap in r²SCAN+rVV10 of a compound of Sb, Te, Hg or Tl can be too wide as well as too narrow.", "With spin–orbit coupling a gap in r²SCAN+rVV10 is usually too narrow, so it needn't be nearer the real one than the gap without."], "caution": "Some of these results are doubtful; see the notes after them.", "values": {"net_doping_per_cm3": [1e+18, 1e+19, 1e+20, 1e+21], "seebeck_coefficient_microvolt_per_K": {"300 K": [-370, -183, -68, -40], "600 K": [-476, -284, -135, -77], "900 K": [-558, -365, -198, -109]}, "seebeck_coefficient_with_scattering_by_density_of_states_microvolt_per_K": {"300 K": [-319, -137, -14, 6], "600 K": [-404, -211, -52, 3], "900 K": [-460, -266, -92, -6]}, "seebeck_coefficient_by_axis_microvolt_per_K": {"a": {"300 K": [-370, -183, -60, -43], "600 K": [-468, -275, -121, -79], "900 K": [-543, -350, -182, -108]}, "c": {"300 K": [-371, -186, -91, -36], "600 K": [-500, -310, -168, -74], "900 K": [-596, -402, -232, -110]}}, "conductivity_over_relaxation_time_1e18_per_ohm_m_s": {"300 K": [0.12, 1.1, 10, 73], "600 K": [0.11, 1.1, 9.7, 72], "900 K": [0.098, 0.97, 9.0, 69]}, "conductivity_over_relaxation_time_by_axis_1e18_per_ohm_m_s": {"a": {"300 K": [0.13, 1.3, 11, 62], "600 K": [0.12, 1.2, 10, 63], "900 K": [0.11, 1.0, 9.1, 61]}, "c": {"300 K": [0.079, 0.77, 7.9, 95], "600 K": [0.079, 0.79, 8.5, 90], "900 K": [0.084, 0.84, 8.8, 85]}}, "undoped_seebeck_coefficient_microvolt_per_K": {"600 K": -363, "900 K": -270}, "undoped_seebeck_coefficient_with_scattering_by_density_of_states_microvolt_per_K": {"600 K": -453, "900 K": -334}, "undoped_seebeck_coefficient_by_axis_microvolt_per_K": {"a": {"600 K": -337, "900 K": -237}, "c": {"600 K": -448, "900 K": -359}}, "undoped_conductivity_over_relaxation_time_1e18_per_ohm_m_s": {"600 K": 6.4e-05, "900 K": 0.0049}, "undoped_conductivity_over_relaxation_time_by_axis_1e18_per_ohm_m_s": {"a": {"600 K": 7.4e-05, "900 K": 0.0053}, "c": {"600 K": 4.4e-05, "900 K": 0.0039}}, "undoped_carriers_of_each_sign_per_cm3": {"600 K": 400000000000000.0, "900 K": 3.3e+16}, "fermi_level_above_the_conduction_band_bottom_eV": {"300 K": [-0.05, 0.03, 0.18, 0.48], "600 K": [-0.15, -0.03, 0.15, 0.46], "900 K": [-0.29, -0.11, 0.11, 0.44]}, "conductivity_mass_in_electron_masses": {"300 K": [0.24, 0.25, 0.28, 0.38], "600 K": [0.26, 0.27, 0.29, 0.39], "900 K": [0.29, 0.29, 0.31, 0.41]}, "seebeck_mass_in_electron_masses": {"300 K": [0.38, 0.39, 0.5, 1.3], "600 K": [0.44, 0.45, 0.57, 1.3], "900 K": [0.56, 0.57, 0.68, 1.3]}, "highest_power_factor_over_relaxation_time_1e10_W_per_m_K2_s": {"300 K": 12, "600 K": 42, "900 K": 81}, "doping_at_that_power_factor_per_cm3": {"300 K": 1e+21, "600 K": 1e+21, "900 K": 1e+21}, "seebeck_coefficient_at_that_power_factor_microvolt_per_K": {"300 K": -40, "600 K": -77, "900 K": -109}, "with_a_coefficient_of_at_least_100_microvolt_per_K": {"highest_power_factor_over_relaxation_time_1e10_W_per_m_K2_s": {"300 K": 4.2, "600 K": 23}, "doping_at_that_power_factor_per_cm3": {"300 K": 3e+19, "600 K": 3e+20}, "seebeck_coefficient_at_that_power_factor_microvolt_per_K": {"300 K": -122, "600 K": -101}}, "gap_of_these_bands_eV": 1.12}, "structure": {"cell": {"a": 7.489, "c": 4.374}, "sites": [["Al", "4f", 0.1721, 0.1721, 0], ["Sb", "4g", 0.1864, 0.8136, 0]], "relaxed_in": "r²SCAN+rVV10", "starting_structure": "a calculated one from the Alexandria database"}, "ground_state": {"method": "r²SCAN+rVV10", "program": "dft", "energy_above_hull_meV_per_atom": 84, "magnetic_order": "none"}, "notes_on_the_results": {"notes": ["The bands are r²SCAN's, corrected by a fit to HSE06's own levels at 39 k-points. Near the edges the fit misses a point that is left out of it by about 1 meV, on average.", "The bands have a gap of 1.12 eV, against a gap of 0.91 eV in r²SCAN with spin–orbit coupling.", "Within 0.3 eV of their bottom, the conduction bands have minima at A (one valley, shared by 2 bands) and at Γ (one valley, 0.18 eV higher). Valleys with a barrier of under 15 meV between them count as one.", "The undoped values hang on the gap, and the coefficient above all on the assumption that electrons and holes have the same relaxation time. At 600 and 900 K they hold only for a perfect crystal, since a real one's defects can outnumber so few carriers. At 600 K the coefficient can be tens of μV/K off, since the sums count no state over 18 kT from the Fermi level. At 300 K the gap is too wide for the sums to give them.", "The highest power factor is sought among the dopings of 10¹⁷ to 10²¹ per cm³ that give the coefficient the carriers' own sign, and leave the Fermi level within 0.5 eV of the gap. At 300, 600 and 900 K it is still rising at one of those limits. At 300 and 600 K its coefficient is under 100 μV/K in size, so the carriers' own conduction of heat would leave a poor thermoelectric.", "The remaining notes are on the crystal's structure and ground state.", "The crystal lies 84 meV per atom above another structure of this formula, a measured one (COD 9008832) in space group F-43m."]}, "run_times": {"this_property": ["r²SCAN single point, 2 runs (8 atoms): 6 s (54 k-points) and 7 s (160 k-points) on 4 vCPUs (AMD EPYC).", "r²SCAN single point with band energies, 3 runs (8 atoms, 54 k-points): from 5 s (bands at 6 k-points) to 8 s (bands at 46 k-points) on 4 vCPUs (AMD EPYC), summing to 18 s.", "r²SCAN+SOC single point with band energies, 3 runs (8 atoms, 54 k-points): from 12 s (bands at 27 k-points) to 14 s (bands at 59 k-points) on 16 vCPUs, summing to 40 s.", "r²SCAN+SOC single point with band energies, 2 runs (8 atoms, 54 k-points): 21 s (bands at 6 k-points) and 23 s (bands at 9 k-points) on 4 vCPUs (Intel Xeon).", "Gaussian-process model of a hybrid's correction to the bands, 3 runs: 1 to 2 s each on 4 vCPUs (AMD EPYC), summing to 5 s.", "HSE06+SOC single point with band energies, 2 runs (8 atoms, 45 k-points, light settings): 55 s (bands at 18 k-points) and 74 s (bands at 12 k-points) on 16 vCPUs.", "BoltzTraP2, band interpolation and Boltzmann transport (8 atoms, 8 bands, 157 irreducible k-points): 9 s on 4 vCPUs (AMD EPYC).", "BoltzTraP2, band interpolation and search for valleys (8 atoms, 8 bands, 157 irreducible k-points): 8 s on 4 vCPUs (AMD EPYC).", "Together these used 52 vCPU-minutes."]}}